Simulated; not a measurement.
{"formula": "BaSr(CN2)Br2", "space_group": "Cm", "property": "effective masses", "method": {"name": "r²SCAN without spin–orbit coupling or phonons, as the bare bands' conductivity masses, averaged over each edge's carriers at 300 K", "program": "The DFT code and BoltzTraP2 26.3.1", "known_error": "We have no test on bands as narrow as its holes', whose masses depend strongly on the functional, and whose real carriers often hop as small polarons, while in our tests the electrons' masses of 12 semiconductors were 8% off HSE06's."}, "notes": ["A carrier's mass is the harmonic mean over directions.", "The distance to the next band is the least at one k-point, among the states within 0.1 eV of the edge.", "Coordinates of k are in the reciprocal axes of the conventional cell.", "The remaining notes are on the crystal's structure and ground state.", "The gap in r²SCAN is typically 20 to 30% too narrow, by our tests."], "values": {"electron_mass_mₑ": 0.46, "electron_masses_by_direction_mₑ": {"along b": 0.38, "at 23° from [101]": 0.45, "at 7° from [10−1]": 0.59}, "electron_density_of_states_mass_mₑ": 0.46, "effective_density_of_conduction_states_at_300_K_per_cm3": 7.7e+18, "conduction_bottom_at": "Γ", "distance_to_the_next_conduction_band_eV": 0.48, "hole_mass_mₑ": 3.8, "hole_masses_by_direction_mₑ": {"at 6° from a": 1.6, "along b": 8.5, "at 6° from the normal to the ab plane": 20}, "hole_density_of_states_mass_mₑ": 5.4, "effective_density_of_valence_states_at_300_K_per_cm3": 3.2e+20, "valence_top_at": "zone-boundary point k = (1, 0, −0.5)", "distance_to_the_next_valence_band_eV": 0.03}, "structure": {"cell": {"a": 10.132, "b": 4.509, "c": 7.705, "beta": 96.75}, "sites": [["Ba", "2a", 0, 0, 0], ["Sr", "2a", 0.358, 0, 0.5714], ["C", "2a", 0.675, 0, 0.773], ["N", "2a", 0.5624, 0, 0.8185], ["N", "2a", 0.7875, 0, 0.7274], ["Br", "2a", 0.0473, 0, 0.4477], ["Br", "2a", 0.3108, 0, 0.1495]], "relaxed_in": "r²SCAN", "starting_structure": "a calculated one from the Open Quantum Materials Database"}, "ground_state": {"method": "r²SCAN", "program": "dft", "energy_above_hull_meV_per_atom": 16, "magnetic_order": "none"}, "run_times": {"this_property": ["r²SCAN single point with band energies (7 atoms, 60 k-points, bands at 94 k-points): 17 s on 4 vCPUs (Intel Xeon).", "r²SCAN single point with band energies, 4 runs (7 atoms, 60 k-points): from 10 s (bands at 261 k-points) to 23 s (bands at 296 k-points) on 16 vCPUs, summing to 59 s.", "BoltzTraP2, band interpolation and Boltzmann transport (7 atoms, 3 bands, 615 irreducible k-points): 6 s on 4 vCPUs (AMD EPYC).", "Together these used 17 vCPU-minutes."]}}